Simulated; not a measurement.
{"formula": "CuCdGaS3", "space_group": "Cm", "property": "point defect", "of": {"defect": "Cu on Cd's site"}, "method": {"name": "HSE06 supercell at one k-point, with the atoms held where r²SCAN left them after a search in PBEsol, and corrected for its size", "program": "VASP 6.6.1, with our DFT code for the band gap and the permittivities, our DFT code for the step to the valence-band top, and pydefect 0.10.1 for the correction", "known_error": "This sort of defect wasn't checked systematically, but donors' levels deeper than 0.1 eV were 0.3 eV from measured ones on average, and anion vacancies' 0.5 eV. Any check of this hybrid's levels against measurement, here or in the notes, used r²SCAN's step from the supercell's highest filled level to the valence-band top. None was repeated with the hybrid's own step, which is used here. That step is calculated in our DFT code, and is taken to be the same in VASP."}, "notes": ["Charges from +1 to −3 were calculated, in a supercell of 48 atoms whose images lie 9.5 Å apart. There, at one mean-value k-point, away from Γ, VASP relaxed 15 defect structures with PBEsol, and then, with r²SCAN, the best at each charge that the defect held. A relaxation stops, often at its first step in the second functional, once it is predicted to gain under 4 meV more in the first or 8 meV in the second, and that gain is counted. One that runs out of steps may have up to 50 meV left. The size correction (after Kumagai and Oba) uses a static permittivity of 9.8 to 11.1 by axis.", "Where Cu has a partly filled d or f shell, its levels are less sure, since its structures and spins come from semilocal functionals, and a hybrid too can misplace such a shell.", "Only the nearest neighbours are listed, so longer bonds may be left out.", "The remaining notes are on the crystal's structure and ground state.", "r²SCAN puts Cu's and Ag's filled d levels too high, so such a compound's gap is typically 0.6 to 1.1 eV too narrow, and can close."], "values": {"host_band_gap_eV": 1.42, "stable_charges": [0, -1], "transition_levels": [{"charges": "0/-1", "above_valence_band_eV": 0.2, "below_conduction_band_eV": 1.21}]}, "structure": {"cell": {"a": 12.859, "b": 3.847, "c": 5.548, "beta": 115.39}, "sites": [["Cu", "2a", 0, 0, 0], ["Cd", "2a", 0.3315, 0, 0.3166], ["Ga", "2a", 0.6579, 0, 0.6318], ["S", "2a", 0.1497, 0, 0.87], ["S", "2a", 0.5075, 0, 0.2279], ["S", "2a", 0.8307, 0, 0.6121]], "relaxed_in": "r²SCAN", "starting_structure": "a calculated one, made by putting other elements into a structure from the Materials Project or the Crystallography Open Database and relaxing it with the learned potential PET-OMat"}, "ground_state": {"method": "r²SCAN", "program": "our DFT code", "energy_above_hull_meV_per_atom": 28, "magnetic_order": "none"}, "notes_on_the_results": {"notes": ["VASP then ran HSE06 on two of the defect's structures and on the perfect cell, with the atoms held. Those are the states that were stable in r²SCAN or might become so, with any other spin that lay lowest in PBEsol but that neither of the two could hold, and the hybrid hasn't tested any other charge. The valence-band top is the perfect cell's highest level, moved by HSE06's own step from its k-point to the true top, and the gap of 1.4 eV is HSE06's by our DFT code. The step from the perfect cell's highest filled level to the valence-band top is 0.42 eV, by two HSE06 runs in our DFT code on r²SCAN's structures: the perfect supercell at its one k-point, and the crystal's own cell on a k-mesh. Having only one k-point shifts that level, usually downwards through the exact exchange, and counting the step from it cancels that error.", "As the Fermi level rises through the gap, the defect's charge goes from 0 to −1. (0/−1) lies 0.20 eV above the valence-band top and 1.21 eV below the conduction-band bottom. No positive state was found to be stable in the gap.", "Counting from the valence-band top, the study from r²SCAN's energies, in the same gap, has (0/−1) at 0.63 eV.", "At a charge of −1, it has 4 S at 2.31 to 2.34 Å, where Cd had 4 S at 2.51 to 2.58 Å. At a charge of 0, with one unpaired electron and 59% of the atoms' spin on five Cu, it has 4 S at 2.28 to 2.38 Å, where Cd had 4 S at 2.51 to 2.58 Å."]}, "run_times": {"this_property": ["Our DFT code, r²SCAN single point (6 atoms, 64 k-points): 9 s on 4 vCPUs (AMD EPYC).", "Our DFT code, HSE06 single point with band energies (6 atoms, 135 k-points, bands at 1 k-point): 70 s on 16 vCPUs (AMD EPYC).", "Our DFT code, r²SCAN single point with band energies (6 atoms, 144 k-points, bands at 4 k-points): 10 s on 4 vCPUs (AMD EPYC).", "Our DFT code, r²SCAN DFPT Γ-point phonons, permittivity and Born charges with their ground state (6 atoms, 320 k-points, further k-points of its own for the field's response): 63 s on 16 vCPUs (AMD EPYC).", "pydefect, finite-size charge corrections, 17 runs: 2 to 3 s each on 4 vCPUs (AMD EPYC), summing to 38 s.", "Our DFT code, HSE06 single point of the perfect supercell for the step to the valence-band top (48 atoms, 1 k-point): 11 s on 16 vCPUs (Intel Xeon).", "Our DFT code, HSE06 single point with band edges for the step to the valence-band top (6 atoms, 175 k-points): 12 s on 16 vCPUs (Intel Xeon).", "Its runs, timed or not, include those on the perfect crystal, and the semilocal search for the defect's structures."]}}